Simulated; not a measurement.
{"formula": "Mg2CuZn", "space_group": "P4/mmm", "property": "plasma frequency and Fermi velocity", "method": {"name": "r²SCAN", "program": "The DFT code and BoltzTraP2 26.3.1", "known_error": "In our tests on 28 metals, its plasma frequencies missed the measured ones by 13% in the median and were mostly too high, most of all in the magnets Fe and FeSn, at 1.7 and 2.6 times the measured."}, "notes": ["BoltzTraP2 interpolated the bands from 288 irreducible k-points. The sums over the Fermi surface are at 300 K, without spin–orbit coupling. The plasma frequency is Drude's, unscreened. All electrons are taken to have one mean free path λ, which isn't calculated. Correlations that make electrons heavier are left out."], "structure": {"cell": {"a": 3.166, "c": 6.465}, "sites": [["Mg", "2g", 0, 0, 0.2363], ["Cu", "1c", 0.5, 0.5, 0], ["Zn", "1d", 0.5, 0.5, 0.5]], "relaxed_in": "r²SCAN", "starting_structure": "a calculated one from the Alexandria database"}, "values": {"plasma_frequency_eV": 7.97, "rms_fermi_velocity_1e5_m_per_s": 12.1, "resistivity_times_mean_free_path_1e-16_ohm_m2": 9.81, "lowest_plasma_frequency_eV": 7.92, "highest_plasma_frequency_eV": 8.08, "resistivity_times_mean_free_path_along_best_axis_1e-16_ohm_m2": 9.8, "resistivity_times_mean_free_path_along_worst_axis_1e-16_ohm_m2": 9.81}, "ground_state": {"method": "r²SCAN", "program": "dft", "energy_above_hull_meV_per_atom": 83, "magnetic_order": "none"}, "notes_on_the_results": {"notes": ["The plasma frequency is 7.92 eV in the ab plane and 8.08 along c, with a root mean square of 7.97. On their own k-mesh, these sums have 0.27 states per eV and atom at the Fermi level.", "The resistivity times λ is 9.81 × 10⁻¹⁶ Ω m² in the ab plane and 9.80 along c, with a harmonic mean of 9.81.", "The remaining notes are on the crystal's structure and ground state.", "Another structure of this formula, one from Alexandria in space group Cmcm, lies 60 meV per atom below the crystal."]}, "run_times": {"this_property": ["r²SCAN single point with band energies, 3 runs (4 atoms, 648 k-points): from 9 s (bands at 126 k-points) to 16 s (bands at 320 k-points) on 4 vCPUs (Intel Xeon), summing to 38 s.", "BoltzTraP2, band interpolation and Boltzmann transport, 2 runs (4 atoms, 4 bands): 20 s (126 irreducible k-points) and 22 s (288 irreducible k-points) on 4 vCPUs (AMD EPYC).", "Together these used 5.3 vCPU-minutes."]}}